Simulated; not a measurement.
{"material": "Pm-3m LaSn₃(110) on P4₁32 Ta₃Al₂C(110)", "family": "joints between two conductors", "design": {"substrate": "Ta3Al2C", "film": "LaSn3", "fit": 1}, "method": "One abrupt interface between two stoichiometric slabs in vacuum, at 0 K, with the film strained to the substrate. Indices are on the axes of each space group's standard setting. Each crystal was relaxed beforehand in r²SCAN+rVV10 in VASP. The learned potential PET-MAD ranked its faces and endings, and with D3 chose the arrangement, and but for magnetic metals and some other magnets set the film's thinning and inner displacements and each slab's far face, which DFT holds as they are. r²SCAN+rVV10 in our DFT code (PAW, 480 eV, dipole correction) relaxed up to 6 Å on each side of the interface, and the same atoms of each slab alone, for up to three pairs of endings. The values are those of the pair with the highest work of separation less the cost of its two cuts, which is the potential's less what the bare slabs gain in DFT.", "check_against_measurements": {"summary": "The works were compared with published values for 30 pairs. The 6 pairs of solid elements, whose values rest on estimated surface energies, were 0.27 J/m² off (root mean square), but the 24 of a metal on a carbide, nitride or boride, mostly measured as liquid drops and then raised by 28% (the median by which the solid metals' calculated surface energies exceed their liquids' measured surface tensions), were 1.3 J/m² too high on average, and their differences hardly beat predicting none (1.15 against 1.26 J/m²). The work functions of 41 faces, nearly all of elements, were 0.31 eV off, and 0.11 eV too low on average. Works between other compounds, and the distance, are unchecked. About a fifth of the library was added after this comparison: most of its magnets, ordered alloys and semimetals, every crystal of over 24 atoms, and those with Pr, Nd or a noble gas.", "properties": {"work of separation": {"bar": "missed, with an error in a change of 1.18 J/m², against a bar of 0.45 and 1.44 for predicting no change", "least_change_taken_as_resolved": "1.45 J/m²"}, "contact potential": {"bar": "missed, with an error in a change of 0.41 eV, against a bar of 0.30 and 0.82 for predicting no change", "least_change_taken_as_resolved": "0.45 eV"}}}, "warnings": ["Nothing tests how far the two crystals would react in time, or whether this interface could be grown. Other faces, endings or oxygen contents can give very different values."], "caution": "Some of these results are doubtful; see the notes after them.", "substrate": {"formula": "Ta3Al2C", "space_group": "P4_132", "lattice_lengths_A": [7.043, 7.043, 7.043], "face": "(110)", "cells_in_the_ending": 1, "outer_planes_before_relaxing": "Ta₂Al₂, Ta₂Al₂ at 1.0 Å, Al₂C at 1.8 Å, Ta₂ at 2.2 Å", "on_the_relaxed_bare_face": "each element's outermost atom lies at a depth of 0.0 Å for Al, 0.3 Å for Ta and 1.8 Å for C", "bare_work_function_eV": 4.13}, "film": {"formula": "LaSn3", "space_group": "Pm-3m", "lattice_lengths_A": [4.781, 4.781, 4.781], "face": "(110)", "cells_in_the_ending": 1, "outer_planes_before_relaxing": "Sn₂, LaSn at 1.7 Å", "on_the_relaxed_bare_face": "each element's outermost atom lies at a depth of 0.0 Å for Sn and 1.5 Å for La", "note": "The lattice lengths are the unstrained crystal's, and the bare levels the strained film's.", "bare_work_function_eV": 4.23}, "fit": "2 cells of LaSn₃(110) on 1 of Ta₃Al₂C(110), with [1-10] along [001], in 70.2 Å² and 104 atoms; the film is strained by +4.2% and +4.2% in the plane and −2.5% along its normal", "values": {"work_of_separation_J_per_m2": 2.49, "shortest_distance_across_A": 2.66, "contact_potential_eV": 0.1}, "standard_errors": {"work_of_separation_J_per_m2": 0.01, "contact_potential_eV": 0.06, "shortest_distance_across_A": 0.03}, "definitions": {"work_of_separation_J_per_m2": "The energy to part the interface into two relaxed slabs, with the film still strained.", "shortest_distance_across_A": "The shortest distance between an atom of the substrate and one of the film.", "contact_potential_eV": "The film's work function less the substrate's, on the bare faces that join.", "standard_errors": "Rough allowances for tied endings, a field in a slab, charge in r²SCAN's bands or a semimetal's gap on the k-mesh. They aren't statistical, and leave out the method's own error."}, "search": ["the learned potential PET-MAD, with D3's dispersion, relaxed 72 placings of 9 pairs of endings, and has a work of separation of 2.74 J/m² for this one", "Ta₃Al₂C ends, before relaxing and in one cell of its face, in Ta₂Al₂, Ta₂Al₂ at 1.0 Å, Al₂C at 1.8 Å, Ta₂ at 2.2 Å", "LaSn₃ ends, before relaxing and in one cell of its face, in Sn₂, LaSn at 1.7 Å"], "other_endings": ["in the same DFT with LaSn₃ ending in Sn, LaSn at 1.7 Å (the cut goes through a plane of Sn₂, and leaves it partly filled, with Sn), which ranks 0.07 J/m² behind: contact potential −0.02 eV and work of separation 2.47 J/m², with a bare work function of 4.11 eV for LaSn₃ and Sn–Al nearest across (its joined cell's furthest atom, of Sn, moved 0.88 Å)", "in the same DFT with Ta₃Al₂C ending in Ta₂Al₂, Al₂C at 0.8 Å, Ta₂ at 1.2 Å, Ta at 1.6 Å and LaSn₃ ending in Sn, LaSn at 1.7 Å (the cut goes through a plane of Sn₂, and leaves it partly filled, with Sn), which ranks 0.14 J/m² behind: contact potential −0.18 eV and work of separation 2.19 J/m², with a bare work function of 4.29 eV for Ta₃Al₂C, a bare work function of 4.11 eV for LaSn₃ and Sn–C nearest across (its joined cell's furthest atom, of Sn, moved 1.29 Å; less sure, for a rearranged joined cell)", "another pair of endings ties with the first, in this ranking or in the potential's alone, so its values could have come first"], "bonding": "shortest distance across 2.66 Å (Sn–Al, the film's atom first); contacts within 1.17 times their covalent radii and 0.7 Å of both atoms' shortest: Sn–Al 11.4 per nm² at 2.66–2.95 Å, Sn–Ta 22.8 per nm² at 2.96–3.37 Å, La–Ta 2.9 per nm² at 3.59–3.70 Å", "structure": {"cell_A": [[7.043, 0.0, 0.0], [0.0, 9.961, 0.0], [0.0, 0.0, 40.32]], "symbols": "Al Al C Ta Ta Ta Ta Ta C C Ta Ta Ta Al Al C Al Al Ta Ta Ta Ta Al Al Al Al C Ta Ta Ta Ta Ta C C Ta Ta Ta Al Al C Al Al Ta Ta Ta Ta Al Al Al Al C Ta Ta Ta Ta Ta C C Ta Ta Ta Al Al C Al Al Ta Ta Ta Ta Al Al La Sn Sn Sn La Sn Sn Sn La Sn Sn Sn La Sn Sn Sn La Sn Sn Sn La Sn Sn Sn La Sn Sn Sn La Sn Sn Sn", "substrate_atoms": 72, "positions_from_the_learned_potential_A": [[1.28, 4.19, 6.67], [4.0, 8.26, 6.67], [6.16, 1.24, 6.71], [5.66, 3.32, 7.16], [6.66, 9.12, 7.17], [6.17, 6.22, 7.46], [0.84, 1.69, 7.85], [4.44, 0.8, 7.85], [4.38, 4.93, 7.72], [0.9, 7.51, 7.73], [2.64, 6.22, 8.24], [2.07, 9.11, 8.68], [3.21, 3.33, 8.68], [4.78, 8.16, 9.09], [0.5, 4.28, 9.09], [2.64, 1.24, 9.0], [6.55, 9.95, 9.8], [5.78, 2.49, 9.8], [0.32, 7.07, 9.92], [4.96, 5.37, 9.91], [3.83, 0.41, 10.72], [1.45, 2.07, 10.71], [3.02, 7.46, 10.85], [2.27, 4.99, 10.85], [1.27, 9.26, 11.56], [4.01, 3.19, 11.56], [6.16, 6.22, 11.54], [5.6, 8.32, 11.95], [6.72, 4.13, 11.95], [6.16, 1.25, 12.34], [0.88, 6.68, 12.79], [4.4, 5.77, 12.79], [4.4, 0.0, 12.79], [0.88, 2.49, 12.79], [2.64, 1.25, 13.25], [2.08, 4.13, 13.64], [3.2, 8.32, 13.64], [4.79, 3.19, 14.04], [0.49, 9.26, 14.04], [2.64, 6.23, 14.04], [6.55, 4.98, 14.74], [5.78, 7.47, 14.74], [0.32, 2.09, 14.89], [4.96, 0.4, 14.89], [3.84, 5.37, 15.68], [1.44, 7.08, 15.68], [3.04, 2.49, 15.83], [2.25, 0.01, 15.83], [1.28, 4.27, 16.5], [4.0, 8.18, 16.49], [6.16, 1.25, 16.54], [5.6, 3.34, 16.92], [6.73, 9.12, 16.91], [6.16, 6.23, 17.29], [0.89, 1.7, 17.79], [4.39, 0.8, 17.79], [4.41, 4.99, 17.78], [0.87, 7.46, 17.78], [2.65, 6.23, 18.17], [2.07, 9.11, 18.63], [3.22, 3.35, 18.64], [4.81, 8.16, 18.93], [0.47, 4.29, 18.94], [2.65, 1.25, 19.05], [6.56, 0.01, 19.67], [5.76, 2.49, 19.68], [0.29, 7.08, 19.83], [4.99, 5.36, 19.83], [3.9, 0.51, 20.64], [1.36, 1.98, 20.63], [3.04, 7.43, 20.63], [2.25, 5.03, 20.63], [5.99, 1.32, 33.3], [2.47, 1.32, 33.65], [0.91, 3.81, 32.13], [4.04, 3.81, 32.13], [2.48, 1.32, 30.21], [6.01, 1.32, 30.2], [4.25, 3.81, 28.68], [0.73, 3.81, 28.68], [6.01, 1.32, 27.03], [2.49, 1.32, 27.03], [0.8, 3.87, 25.5], [4.29, 3.81, 25.39], [2.38, 1.36, 23.91], [6.1, 1.21, 22.66], [3.89, 3.3, 21.8], [6.96, 4.37, 21.83], [5.99, 6.3, 33.3], [2.47, 6.3, 33.65], [0.91, 8.79, 32.13], [4.04, 8.79, 32.13], [2.48, 6.3, 30.21], [6.01, 6.3, 30.2], [4.25, 8.79, 28.68], [0.73, 8.79, 28.68], [6.01, 6.3, 27.03], [2.49, 6.3, 27.03], [0.68, 8.74, 25.36], [4.13, 8.76, 25.49], [2.54, 6.29, 23.7], [6.07, 6.23, 23.9], [5.38, 8.08, 21.79], [1.39, 9.16, 21.76]], "relaxed_positions_A": [[1.28, 4.19, 6.67], [4.0, 8.26, 6.67], [6.16, 1.24, 6.71], [5.66, 3.32, 7.16], [6.66, 9.12, 7.17], [6.17, 6.22, 7.46], [0.84, 1.69, 7.85], [4.44, 0.8, 7.85], [4.38, 4.93, 7.72], [0.9, 7.51, 7.73], [2.64, 6.22, 8.24], [2.07, 9.11, 8.68], [3.21, 3.33, 8.68], [4.78, 8.16, 9.09], [0.5, 4.28, 9.09], [2.64, 1.24, 9.0], [6.55, 9.95, 9.8], [5.78, 2.49, 9.8], [0.32, 7.07, 9.92], [4.96, 5.37, 9.91], [3.83, 0.41, 10.72], [1.45, 2.07, 10.71], [3.02, 7.46, 10.85], [2.27, 4.99, 10.85], [1.27, 9.26, 11.56], [4.01, 3.19, 11.56], [6.16, 6.22, 11.54], [5.6, 8.32, 11.95], [6.72, 4.13, 11.95], [6.16, 1.25, 12.34], [0.88, 6.68, 12.79], [4.4, 5.77, 12.79], [4.4, 0.0, 12.79], [0.88, 2.49, 12.79], [2.64, 1.25, 13.25], [2.08, 4.13, 13.64], [3.2, 8.32, 13.64], [4.79, 3.19, 14.04], [0.49, 9.26, 14.04], [2.64, 6.23, 14.04], [6.55, 4.98, 14.74], [5.78, 7.47, 14.74], [0.32, 2.09, 14.89], [4.96, 0.4, 14.89], [3.84, 5.37, 15.68], [1.44, 7.08, 15.68], [3.03, 2.49, 15.84], [2.25, 0.01, 15.84], [1.27, 4.27, 16.5], [4.0, 8.18, 16.5], [6.16, 1.25, 16.55], [5.61, 3.34, 16.93], [6.72, 9.11, 16.93], [6.16, 6.23, 17.3], [0.89, 1.7, 17.8], [4.39, 0.8, 17.8], [4.41, 4.99, 17.79], [0.87, 7.46, 17.79], [2.64, 6.23, 18.19], [2.06, 9.11, 18.66], [3.21, 3.34, 18.66], [4.81, 8.18, 18.95], [0.46, 4.27, 18.96], [2.64, 1.25, 19.09], [6.56, 0.0, 19.7], [5.75, 2.49, 19.71], [0.31, 7.07, 19.83], [4.97, 5.39, 19.82], [3.92, 0.48, 20.64], [1.35, 2.01, 20.64], [3.04, 7.43, 20.64], [2.23, 5.03, 20.65], [6.04, 1.29, 33.4], [2.52, 1.3, 33.75], [0.96, 3.78, 32.23], [4.09, 3.78, 32.22], [2.54, 1.29, 30.3], [6.06, 1.29, 30.3], [4.3, 3.79, 28.77], [0.78, 3.78, 28.78], [6.06, 1.29, 27.13], [2.54, 1.3, 27.13], [0.87, 3.81, 25.55], [4.33, 3.78, 25.45], [2.51, 1.3, 23.96], [6.13, 1.23, 22.74], [3.86, 3.26, 21.8], [6.91, 4.4, 21.84], [6.04, 6.27, 33.4], [2.52, 6.28, 33.75], [0.96, 8.76, 32.23], [4.09, 8.76, 32.22], [2.54, 6.27, 30.3], [6.06, 6.28, 30.3], [4.3, 8.77, 28.77], [0.78, 8.76, 28.78], [6.06, 6.27, 27.13], [2.54, 6.28, 27.13], [0.72, 8.75, 25.43], [4.23, 8.76, 25.54], [2.57, 6.28, 23.81], [6.1, 6.25, 23.98], [5.41, 8.06, 21.82], [1.41, 9.2, 21.78]], "largest_force_eV_per_A": 0.037}, "notes_on_the_results": {"warnings": ["The joined cell has rearranged, moving an atom of Sn in LaSn₃ by 1.4 Å, and another search could end elsewhere."]}, "run_times": ["structure search with the learned potential PET-MAD and D3 (104 atoms): 203 s on 16 vCPUs (Intel Xeon).", "r²SCAN+rVV10 relaxation of a slab in our DFT code, 7 runs (32 to 104 atoms): 19 to 164 s each on 16 vCPUs (AMD EPYC).", "r²SCAN+rVV10 single point of a slab in our DFT code, 7 runs (32 to 104 atoms): 50 to 368 s each on 16 vCPUs (AMD EPYC, Intel Xeon)."]}